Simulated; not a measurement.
{"material": "amorphous SiO₂/largely crystalline HfO₂ with an oxide layer of 75% Gd and 25% Th", "family": "dipole layers between amorphous silica and largely crystalline hafnia", "design": {"dopant": "Gd", "codopant": "Th", "share": 25}, "added_cations_1e14_per_cm2": {"Gd": 5.44, "Th": 1.81}, "method": "Learned potentials made this structure. NEP89 quenched the two films, and PET-MAD relaxed them, and then, with every mass set to 25 u, melted the middle of the stack at 5000 K, held it at 3200 K for 4.5 ps, cooled it to 1400 K in 9 ps and then to 100 K, and relaxed it. r²SCAN in VASP at 420 eV (PAW, Γ point, dipole correction) then relaxed it for up to 12 steps, towards 0.12 eV/Å. Atoms tagged 0 stayed where the potentials put them, and those tagged 2 moved as one body. A threshold shift is the vacuum step of a blank, which is the same stack with a layer of HfO₂, less this stack's. The learned potential is poor for open 4f shells, so it melted Y in place of Gd, and only the DFT relaxation tells the two apart. There Gd is trivalent, with its 4f electrons held in the core, so their levels are left out of the gap. Our DFT code has no PAW file of Eu, Gd or Yb with 4f in the core, so VASP calculated these cells. The undoped ones are our DFT code's.", "check_against_measurements": "This method missed its check: for six elements, differences between mean shifts were 0.32 V off, where 0.25 was allowed and predicting no change gives 0.44. That supports a large change's direction, and not its size. The other quantities are unchecked. Measured with Gd alone, in other stacks: about −0.35 V from a cap of unknown dose, though +0.11 V without the gate's silicon overlayer (Caraveo-Frescas et al., Applied Physics Letters, 2012). No measured shift was compared for Th.", "limits": "There is no silicon channel, gate metal or fixed charge, and the layer was put at the interface by hand. The potentials have no explicit long-range electrostatics. PET-MAD's energies favour large dipoles more than r²SCAN's do, so it probably exaggerates differences between layers. The slab's free faces can set its gap. The melt's height is fixed by an assumed volume for each oxide, which the added thickness mostly repeats.", "note": "This is one small glass. Its step scatters from glass to glass by 0.6 to 1.2 V, depending on the layer, so only the mean of many is a prediction. A state's shares are of its weight inside VASP's PAW spheres, and another division would give other shares.", "zero_of_the_shifts": "The blank only adds HfO₂ to HfO₂, which should shift nothing, yet its vacuum step lies 0.26 ± 0.05 V from that of the stack with no layer, for an unknown cause. So the zero of these shifts is unsure by about that much, and those from the blank were mostly more negative than the measured ones.", "threshold_shift_of_all_cells_V": {"mean": -0.355, "standard_error": 0.073, "cells": 128, "mean_from_the_stack_with_no_layer": -0.09}, "r2SCAN": {"vacuum_step_hafnia_less_silica_eV": -2.04, "slab_gap_eV": 3.134, "highest_filled_state_shares": {"Si": 0.0, "O": 0.96, "Hf": 0.0, "Gd": 0.04, "Th": 0.0}, "lowest_empty_state_shares": {"Si": 0.0, "O": 0.14, "Hf": 0.86, "Gd": 0.0, "Th": 0.0}, "threshold_shift_V": 0.123, "largest_force_left_eV_per_angstrom": 0.069, "dopants": {"Gd": {"effective_coordination_number": 4.47, "oxygen_bond_angstrom": 2.24, "share_of_its_oxygens_on_Si": 0.67, "share_of_its_oxygens_on_Hf": 0.33}, "Th": {"effective_coordination_number": 6.31, "oxygen_bond_angstrom": 2.35, "share_of_its_oxygens_on_Si": 0.42, "share_of_its_oxygens_on_Hf": 0.42}}, "Si_O_Si_bridges": 40, "oxygens_on_one_Si": 16, "O_O_bonds": 0}, "structure_from_the_learned_potentials": {"cell_angstrom": [10.5, 10.5, 29.0], "elements": "Si Si O O Si O Si O O O O O Si O O O Si O O O O Si O O Si O O O O O Si O O O O O O Si O O Si O O O Si O O O O O O Si O Si O O O Si O Si Si O Si Si Si Si Si O Si O Si O O O O Hf O Hf O O Hf O O Hf Hf Hf O Hf Hf O Hf O O O O O O O O Hf Hf O O O Hf Hf O Hf O O O O O Hf O O Hf Hf O O O Hf O O O O O Hf O O O Hf Hf O O O O Hf Hf Hf O O O O Gd O O O O O Gd O O Gd O Gd Th Gd Gd O O O O Th O", "tags": "111011001010100101001111001110011000111011100111001000000111101000000110222122221111121121111222212122212212221121122211112111211122212211212121111111111111111111111", "positions_angstrom": [[1.6, 4.296, 14.203], [9.369, 8.717, 11.03], [6.566, 7.084, 11.629], [8.092, 8.083, 7.61], [0.187, 2.678, 8.987], [0.005, 3.997, 9.978], [3.524, 4.917, 7.636], [3.116, 3.634, 6.692], [2.412, 4.329, 12.778], [4.098, 6.416, 5.144], [7.677, 6.548, 14.168], [0.769, 2.7, 5.715], [3.979, 4.731, 12.506], [2.774, 8.664, 6.114], [2.64, 6.227, 7.277], [7.566, 1.44, 9.598], [5.498, 5.743, 5.776], [1.782, 1.052, 11.873], [1.29, 6.825, 5.188], [4.812, 10.078, 5.708], [4.739, 7.862, 9.72], [4.776, 3.88, 9.945], [8.073, 9.62, 10.627], [4.051, 6.147, 11.659], [6.309, 0.128, 5.902], [5.06, 5.32, 7.283], [6.626, 8.857, 13.606], [5.774, 5.218, 9.985], [3.453, 4.429, 9.164], [6.863, 2.955, 7.346], [2.055, 2.389, 6.671], [5.384, 2.572, 9.194], [4.272, 5.632, 18.231], [10.346, 6.828, 7.529], [1.585, 2.335, 8.229], [8.13, 5.674, 8.624], [2.939, 9.497, 10.728], [6.958, 0.252, 10.638], [9.039, 2.002, 13.19], [6.619, 6.899, 5.72], [1.717, 9.958, 11.791], [10.188, 1.582, 10.013], [8.932, 8.024, 12.456], [3.594, 10.123, 8.143], [2.75, 7.057, 5.883], [6.798, 0.978, 12.049], [6.701, 2.221, 14.268], [5.495, 10.306, 10.061], [6.418, 1.572, 5.143], [9.166, 7.465, 5.288], [9.487, 7.596, 9.881], [3.431, 10.082, 6.537], [10.021, 4.987, 5.778], [7.791, 7.989, 6.003], [2.642, 0.963, 6.173], [6.151, 4.342, 5.169], [6.517, 0.387, 7.487], [7.398, 7.623, 12.946], [2.53, 4.416, 15.488], [4.144, 9.439, 9.647], [5.509, 2.083, 15.41], [9.66, 3.036, 7.698], [7.464, 2.269, 12.778], [9.029, 7.041, 8.45], [10.364, 6.546, 5.918], [6.956, 3.012, 5.712], [6.589, 1.735, 8.373], [8.534, 3.008, 5.316], [9.867, 3.431, 6.123], [4.427, 3.534, 11.47], [5.282, 6.656, 10.724], [7.341, 9.453, 5.45], [5.953, 7.415, 23.851], [8.345, 9.164, 21.844], [3.145, 0.414, 23.798], [5.53, 3.836, 18.51], [5.624, 2.165, 22.04], [9.762, 0.411, 22.329], [5.952, 0.416, 23.851], [3.096, 9.166, 21.841], [0.351, 7.512, 18.384], [8.085, 4.154, 15.494], [1.531, 9.212, 18.107], [2.795, 2.205, 19.766], [0.328, 4.083, 18.469], [7.096, 9.164, 23.428], [4.25, 7.424, 20.166], [8.223, 2.276, 19.738], [4.511, 7.415, 22.324], [9.53, 9.202, 18.225], [2.878, 9.154, 19.702], [1.37, 2.284, 18.263], [8.914, 10.31, 15.275], [5.624, 5.664, 22.039], [3.095, 2.166, 21.842], [0.703, 0.412, 23.854], [3.095, 5.668, 21.842], [1.469, 5.732, 18.181], [8.393, 3.916, 23.803], [8.091, 5.677, 19.63], [1.848, 5.662, 23.429], [5.952, 3.916, 23.853], [0.373, 9.164, 22.041], [1.734, 7.465, 19.944], [7.098, 5.664, 23.429], [1.848, 2.163, 23.429], [0.047, 3.837, 16.492], [7.097, 2.164, 23.429], [0.703, 3.913, 23.857], [3.144, 3.915, 23.797], [6.81, 9.638, 18.47], [4.245, 9.087, 18.152], [8.345, 2.166, 21.845], [5.486, 7.319, 18.342], [0.724, 0.713, 16.325], [3.145, 7.415, 23.8], [9.76, 7.412, 22.329], [4.512, 3.916, 22.325], [4.273, 0.413, 20.138], [9.515, 3.927, 20.087], [5.639, 3.388, 16.429], [2.874, 5.721, 19.721], [0.373, 5.663, 22.042], [5.94, 0.73, 16.301], [6.489, 1.904, 18.847], [9.518, 7.403, 20.13], [0.372, 2.163, 22.044], [5.258, 0.401, 18.289], [4.273, 3.837, 20.153], [1.68, 0.424, 19.932], [0.704, 7.413, 23.854], [1.849, 9.162, 23.428], [9.761, 3.912, 22.33], [1.764, 3.99, 20.009], [8.394, 7.415, 23.804], [8.394, 0.413, 23.802], [6.727, 5.477, 18.001], [8.248, 9.062, 19.727], [4.512, 0.416, 22.326], [0.309, 0.406, 18.375], [5.623, 9.166, 22.038], [9.25, 0.438, 20.153], [8.345, 5.667, 21.844], [6.053, 7.523, 16.432], [0.429, 9.423, 15.035], [0.275, 9.459, 11.145], [0.911, 2.765, 14.254], [7.013, 3.986, 19.965], [3.958, 2.116, 18.063], [1.673, 9.357, 13.306], [2.367, 2.368, 16.133], [9.438, 5.777, 18.1], [6.985, 7.384, 19.739], [0.406, 2.548, 11.905], [0.386, 5.332, 13.967], [6.12, 5.396, 15.412], [9.274, 2.148, 15.513], [6.965, 9.387, 15.588], [8.23, 4.018, 9.822], [7.513, 3.551, 11.824], [4.028, 1.814, 14.942], [4.904, 4.871, 13.79], [9.276, 1.998, 18.041], [9.518, 5.795, 15.566], [0.145, 7.625, 16.276]]}, "structure_after_r2SCAN": {"cell_angstrom": [10.5, 10.5, 29.0], "elements": "Si Si O O Si O Si O O O O O Si O O O Si O O O O Si O O Si O O O O O Si O O O O O O Si O O Si O O O Si O O O O O O Si O Si O O O Si O Si Si O Si Si Si Si Si O Si O Si O O O O Hf O Hf O O Hf O O Hf Hf Hf O Hf Hf O Hf O O O O O O O O Hf Hf O O O Hf Hf O Hf O O O O O Hf O O Hf Hf O O O Hf O O O O O Hf O O O Hf Hf O O O O Hf Hf Hf O O O O Gd O O O O O Gd O O Gd O Gd Th Gd Gd O O O O Th O", "tags": "111011001010100101001111001110011000111011100111001000000111101000000110222122221111121121111222212122212212221121122211112111211122212211212121111111111111111111111", "positions_angstrom": [[1.636, 4.501, 14.124], [9.467, 8.762, 10.971], [6.688, 7.074, 11.484], [8.092, 8.083, 7.61], [0.198, 2.692, 8.97], [0.065, 4.03, 9.933], [3.524, 4.917, 7.636], [3.116, 3.634, 6.692], [2.442, 4.484, 12.696], [4.098, 6.416, 5.144], [7.67, 6.753, 14.106], [0.769, 2.7, 5.715], [4.029, 4.808, 12.44], [2.774, 8.664, 6.114], [2.64, 6.227, 7.277], [7.602, 1.462, 9.569], [5.498, 5.743, 5.776], [1.861, 1.079, 11.814], [1.29, 6.825, 5.188], [4.812, 10.078, 5.708], [4.818, 7.876, 9.63], [4.79, 3.88, 9.918], [8.169, 9.674, 10.599], [4.143, 6.213, 11.592], [6.309, 0.128, 5.902], [5.06, 5.32, 7.283], [6.642, 8.997, 13.3], [5.8, 5.203, 9.913], [3.455, 4.424, 9.162], [6.863, 2.955, 7.346], [2.055, 2.389, 6.671], [5.382, 2.549, 9.196], [4.393, 5.835, 18.082], [10.346, 6.828, 7.529], [1.585, 2.335, 8.229], [8.13, 5.674, 8.624], [3.044, 9.506, 10.713], [7.025, 0.274, 10.618], [9.12, 2.14, 13.094], [6.619, 6.899, 5.72], [1.816, 9.981, 11.733], [10.178, 1.62, 10.016], [9.019, 8.074, 12.394], [3.594, 10.123, 8.143], [2.75, 7.057, 5.883], [6.882, 1.044, 12.011], [6.814, 2.298, 14.214], [5.57, 10.31, 10.038], [6.418, 1.572, 5.143], [9.166, 7.465, 5.288], [9.527, 7.614, 9.856], [3.431, 10.082, 6.537], [10.021, 4.987, 5.778], [7.791, 7.989, 6.003], [2.642, 0.963, 6.173], [6.151, 4.342, 5.169], [6.517, 0.387, 7.487], [7.451, 7.716, 12.782], [2.591, 4.618, 15.394], [4.215, 9.447, 9.606], [5.588, 2.23, 15.311], [9.66, 3.036, 7.698], [7.535, 2.357, 12.705], [9.029, 7.041, 8.45], [10.364, 6.546, 5.918], [6.956, 3.012, 5.712], [6.589, 1.735, 8.373], [8.534, 3.008, 5.316], [9.867, 3.431, 6.123], [4.448, 3.567, 11.453], [5.365, 6.666, 10.616], [7.341, 9.453, 5.45], [6.057, 7.614, 23.68], [8.449, 9.363, 21.673], [3.249, 0.613, 23.628], [5.645, 4.024, 18.397], [5.728, 2.364, 21.869], [9.866, 0.61, 22.158], [6.056, 0.614, 23.681], [3.2, 9.364, 21.671], [0.465, 7.707, 18.256], [8.133, 4.298, 15.381], [1.625, 9.413, 17.963], [2.885, 2.399, 19.621], [0.446, 4.307, 18.342], [7.2, 9.363, 23.258], [4.369, 7.62, 20.019], [8.323, 2.462, 19.583], [4.615, 7.613, 22.154], [9.635, 9.39, 18.086], [2.979, 9.362, 19.544], [1.423, 2.48, 18.173], [8.979, 10.438, 15.122], [5.728, 5.863, 21.868], [3.199, 2.364, 21.671], [0.807, 0.61, 23.684], [3.199, 5.866, 21.672], [1.586, 5.938, 18.053], [8.497, 4.114, 23.632], [8.196, 5.869, 19.483], [1.952, 5.86, 23.259], [6.056, 4.114, 23.682], [0.477, 9.362, 21.871], [1.865, 7.668, 19.793], [7.202, 5.862, 23.259], [1.952, 2.361, 23.258], [0.091, 4.041, 16.398], [7.201, 2.362, 23.259], [0.807, 4.111, 23.686], [3.248, 4.113, 23.627], [6.887, 9.857, 18.446], [4.344, 9.289, 18.02], [8.449, 2.364, 21.674], [5.597, 7.531, 18.225], [0.777, 0.906, 16.228], [3.249, 7.614, 23.63], [9.864, 7.611, 22.159], [4.616, 4.114, 22.154], [4.367, 0.608, 20.005], [9.625, 4.099, 19.931], [5.714, 3.525, 16.339], [2.993, 5.924, 19.56], [0.477, 5.861, 21.872], [5.995, 0.88, 16.209], [6.57, 2.103, 18.743], [9.637, 7.596, 19.996], [0.476, 2.362, 21.874], [5.361, 0.592, 18.171], [4.383, 4.039, 20.008], [1.79, 0.613, 19.786], [0.808, 7.611, 23.683], [1.953, 9.36, 23.258], [9.865, 4.111, 22.16], [1.89, 4.203, 19.858], [8.498, 7.614, 23.633], [8.498, 0.612, 23.631], [6.832, 5.668, 17.876], [8.369, 9.252, 19.584], [4.616, 0.615, 22.156], [0.394, 0.599, 18.259], [5.727, 9.364, 21.868], [9.382, 0.632, 20.014], [8.449, 5.865, 21.674], [6.132, 7.742, 16.329], [0.54, 9.552, 14.984], [0.382, 9.478, 11.073], [0.971, 2.954, 14.191], [7.137, 4.177, 19.816], [4.04, 2.296, 17.948], [1.773, 9.379, 13.243], [2.463, 2.544, 16.023], [9.553, 5.978, 17.987], [7.12, 7.574, 19.578], [0.54, 2.663, 11.853], [0.422, 5.531, 13.899], [6.13, 5.57, 15.336], [9.344, 2.294, 15.416], [6.98, 9.547, 15.299], [8.245, 3.976, 9.767], [7.486, 3.657, 11.791], [4.122, 1.975, 14.79], [4.946, 4.926, 13.729], [9.332, 2.126, 17.892], [9.526, 5.968, 15.487], [0.238, 7.749, 16.196]]}, "run_times": ["melt and quench of 2 cells with the learned potential PET-MAD, 64 runs (165 atoms): 2,091 to 6,829 s each on 4 vCPUs (AMD EPYC, Intel Xeon).", "r²SCAN relaxation in VASP, 128 runs (165 atoms): 1,042 to 4,880 s each on 16 vCPUs (AMD EPYC, Intel Xeon).", "HSE06 single point in VASP, 4 runs (165 atoms): 1,781 to 2,546 s each on 16 vCPUs (AMD EPYC)."]}